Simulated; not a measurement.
{"formula": "ScSn3", "space_group": "Cmcm", "property": "surface energy and work function", "of": {"face": "(1 1 0)", "termination": "Sn, with Sn at 0.57 Å, Sn at 1.14 Å and Sc at 1.59 Å beneath it as cut"}, "method": {"name": "r²SCAN on a slab", "program": "dft", "known_error": "In our r²SCAN tests, work functions were 0.2 eV too low on average and up to 0.7 (37 faces of 16 crystals), and five elements' mean surface energies within 21% of measurement; compounds' are untested."}, "notes": ["The surface stress is rough: in our test on one face of a metal, it went from 0.8 to 1.9 N/m with the mesh and the thickness.", "The cut breaks 17.0 Sc–Sn (3.10 to 3.39 Å) and 17.0 Sn–Sn (2.94 to 3.59 Å) bonds per nm², for the two new faces together.", "The slab is bare and stoichiometric. A learned potential (PET-OMat) chose its cut and starting positions, from which r²SCAN relaxed it. A reconstruction may have been missed, and no other thickness was tried.", "The values leave out spin–orbit coupling.", "The remaining notes are on the crystal's structure and ground state.", "r²SCAN puts grey tin, the reference for Sn, about 0.1 eV per atom too far below white tin, the metal (against the real difference in Mehl et al., arXiv:2010.07168). So a metal's formation energy can be about 0.1 eV too high for each Sn atom, as our fit to measured intermetallics also finds, with a wide scatter. That changes its energy above the hull only where elemental Sn is a competing phase."], "values": {"surface_energy_J_per_m2": 0.85, "work_function_eV": 4.33, "tensile_surface_stress_averaged_over_directions_N_per_m": 0.9, "outer_atoms_move_out_from_slab_middle_A": {"Sn": -0.32}}, "structure": {"cell": {"a": 4.289, "b": 21.336, "c": 4.317}, "sites": [["Sc", "4c", 0, 0.0759, 0.25], ["Sn", "4c", 0, 0.4531, 0.25], ["Sn", "4c", 0, 0.6813, 0.25], ["Sn", "4c", 0, 0.8184, 0.25]], "relaxed_in": "r²SCAN", "starting_structure": "a calculated one from the Alexandria database", "slab": {"atoms": 24, "thickness_A": 12.6, "surface_cell": {"a": 4.32, "b": 10.88, "gamma": 90.0}}}, "ground_state": {"method": "r²SCAN", "program": "dft", "energy_above_hull_meV_per_atom": 27, "magnetic_order": "none"}, "notes_on_the_results": {"notes": ["Another cut of this face gives 0.85 J/m²."]}, "run_times": {"this_property": ["The learned potential PET-OMat, first guess at the structure, which DFT may not use (8 atoms): 10 s on 4 vCPUs (AMD EPYC).", "The learned potential PET-OMat, screening and relaxations of candidate slabs, 3 runs (at most 112 atoms): from 25 s (1 face) to 3.8 min (14 faces) on 16 vCPUs (AMD EPYC), summing to 4.9 min.", "r²SCAN relaxation in a fixed cell, 4 runs (cell with vacuum): from 9 s (8 atoms, 81 k-points, 4 steps) to 62 s (24 atoms, 36 k-points, 9 steps) on 16 vCPUs (AMD EPYC), summing to 2.8 min.", "r²SCAN single point (8 atoms, 169 k-points, cell with vacuum): 46 s on 4 vCPUs (Intel Xeon).", "r²SCAN single point, 6 runs: from 14 s (8 atoms, 1,040 k-points) to 49 s (8 atoms, 1,183 k-points) on 16 vCPUs, summing to 3.0 min.", "Together these used 2.9 vCPU-hours.", "These runs were for 4 cuts of its faces together."]}}